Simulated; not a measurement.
{"formula": "FeTa3(PO4)6", "space_group": "R3", "property": "orbital make-up of the electronic states", "method": {"name": "r²SCAN+U (U = 2.5 eV on Fe), with Löwdin's projections of the states", "program": "our DFT code", "known_error": "In our tests on eleven compounds of Cr to Ni, VASP's U, which acts on other orbitals than our DFT code's, gave the d states 1 to 9 points more of the valence edge, in one made the lowest empty state another band's, and moved the d states' centre up by up to 0.4 eV and the anion's p down by up to 0.6 in the five where those were compared, while another choice of orbitals often changes a share by 10 to 60% of itself."}, "notes": ["Our DFT code projects the states on free atoms' orbitals, made orthogonal by Löwdin's method, and our own script averages over energy, so counts and shares are approximate.", "A shell's centre is the mean energy of the middle 80% of its filled states, over all its element's atoms, and its marks are the means around their 10% and 90% points. Its count includes its share of the bonds, so a formally empty shell has one too.", "What a shell has below the lowest energy that is counted, as in the 2s bands of N, O and F, is left out, so its count can be short.", "Energies are from the valence-band top, and states are counted down to −12 eV. A shell may have gaps between its marks, so its centre is a mean and needn't be a level. Weight in a distant band can pull a mark far out, and the centre too.", "The U lowers the filled states of the shell that it acts on and raises the empty ones, so these figures depend on its size.", "The shares of the highest filled and the lowest empty state are means over any states that are degenerate with them. Those within 0.3 eV can differ, since a flatter band nearby can outweigh that state.", "The rest of the states lies in shells that aren't named, such as most elements' outer s, or in no orbital, as between the atoms. Most metals' empty p shells aren't projected on, so their neighbours' counts and shares take in part of that weight.", "These states are calculated without spin–orbit coupling, which would split Ta 5d.", "The remaining notes are on the crystal's structure and ground state.", "In our tests on oxides, the gap in r²SCAN with a U missed measured ones by 0.5 eV on average, and was about as often too wide as too narrow.", "r²SCAN+U can choose the wrong magnetic order, or give one to a crystal that really has none."], "caution": "The crystal's structure or ground state is in some doubt; see the notes after the results.", "values": {"filled_shells": {"Fe 3d": {"electrons_per_atom": 5.5, "centre_eV": -5.36, "lower_mark_eV": -7.3, "upper_mark_eV": -1.5}, "Ta 5d": {"electrons_per_atom": 2.3, "centre_eV": -4.77, "lower_mark_eV": -8.5, "upper_mark_eV": -1.9}, "P 3p": {"electrons_per_atom": 1.0, "centre_eV": -5.24, "lower_mark_eV": -7.2, "upper_mark_eV": -2.1}, "O 2p": {"electrons_per_atom": 5.0, "centre_eV": -2.98, "lower_mark_eV": -6.9, "upper_mark_eV": -0.5}}, "shares_within_0.3_eV_of_the_valence_band_top_percent": {"O 2p": 96, "Fe 3d": 2, "P 3p": 1, "the rest": 1}, "shares_within_0.3_eV_of_the_conduction_band_bottom_percent": {"Fe 3d": 89, "O 2p": 7, "Ta 5d": 2, "P 3p": 1, "the rest": 1}, "shares_of_the_highest_filled_state_percent": {"O 2p": 93, "Fe 3d": 5, "P 3p": 1, "the rest": 2}, "shares_of_the_lowest_empty_state_percent": {"Fe 3d": 89, "O 2p": 6, "Ta 5d": 2, "P 3p": 2, "the rest": 1}, "other_spins_edge_below_the_valence_band_top_eV": 0.02, "other_spins_edge_above_the_conduction_band_bottom_eV": 0.86, "top_and_bottom_have_opposite_spins": true}, "structure": {"cell": {"a": 8.631, "c": 22.273}, "sites": [["Fe", "3a", 0, 0, 0.001], ["Ta", "3a", 0, 0, 0.2174], ["Ta", "3a", 0, 0, 0.5004], ["Ta", "3a", 0, 0, 0.7157], ["P", "9b", 0.0029, 0.2803, 0.1065], ["P", "9b", 0.0039, 0.717, 0.6092], ["O", "9b", 0.0119, 0.8229, 0.5525], ["O", "9b", 0.0169, 0.824, 0.2669], ["O", "9b", 0.0473, 0.2086, 0.7636], ["O", "9b", 0.0537, 0.21, 0.0534], ["O", "9b", 0.1512, 0.4749, 0.1185], ["O", "9b", 0.1756, 0.7179, 0.6171], ["O", "9b", 0.1614, 0.4717, 0.8309], ["O", "9b", 0.1753, 0.711, 0.3296]], "relaxed_in": "r²SCAN+U (U = 2.5 eV on Fe)", "starting_structure": "a guess, made by putting other elements into another crystal's structure, and relaxing or resizing it with learned potentials"}, "ground_state": {"method": "r²SCAN+U", "program": "our DFT code", "energy_above_hull_meV_per_atom": 0, "magnetic_order": "ferromagnetic", "kind_of_order_is_decided_in_this_method": false}, "notes_on_the_results": {"notes": ["The remaining notes are on the crystal's structure and ground state.", "The magnetic order is undecided, since the lowest states are too close to rank with confidence. The spins lie 8.6 Å or more apart and hardly couple, so they would be paramagnetic at all but the lowest temperatures."]}, "run_times": {"this_property": ["Our DFT code, r²SCAN+U single point with density of states (34 atoms, 4×4×4 k-mesh, 8×8×8 k-mesh for the density of states, spin-polarised): 3.5 min on 16 vCPUs (AMD EPYC)."]}}